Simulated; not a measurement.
{"formula": "NaLiRhCl6", "space_group": "P-31c", "property": "Bader charges", "method": {"name": "r²SCAN, with Bader's analysis of the density", "program": "our DFT code", "known_error": "In our tests on over 100 crystals, our DFT code's and VASP's mean charges of an element differed by 0.01 e in the median, and by about 0.3 e at most, in perchlorates, where our DFT code's match a calculation with all the electrons."}, "notes": ["A Bader charge is not an oxidation state: in a salt it's usually smaller, and in an alloy it also counts how the atoms share the space.", "Our own script averages the atoms' charges, and gives any maximum of the density on a bond between two like atoms of a non-metal or metalloid to those atoms.", "Electrons between the atoms, as in an electride, count as an atom's unless the density has a maximum there.", "The remaining notes are on the crystal's structure and ground state.", "Without a U, r²SCAN can turn an insulating oxide or halide with moments into a metal.", "r²SCAN can give a metal moments that are too large, or that the real one lacks, and can choose the wrong order."], "caution": "The crystal's structure or ground state is in some doubt; see the notes after the results.", "values": {"mean_charges_e": {"Na": 0.89, "Li": 0.91, "Rh": 1.17, "Cl": -0.5}, "mean_basin_volumes_Å3": {"Na": 9.3, "Li": 3.5, "Rh": 12.7, "Cl": 29.4}}, "structure": {"cell": {"a": 6.308, "c": 11.715}, "sites": [["Na", "2b", 0, 0, 0], ["Li", "2c", "1/3", "2/3", 0.25], ["Rh", "2d", "2/3", "1/3", 0.25], ["Cl", "12i", 0.0234, 0.3724, 0.6362]], "relaxed_in": "r²SCAN", "starting_structure": "a calculated one from the Alexandria database"}, "ground_state": {"method": "r²SCAN", "program": "our DFT code", "energy_above_hull_meV_per_atom": 45, "magnetic_order": "ferromagnetic"}, "notes_on_the_results": {"notes": ["The remaining notes are on the crystal's structure and ground state.", "The Rh ions lie on a symmetry axis and, by a rough count from the net moment, may have their d level partly filled. Uniform strains that split it led to no clearly lower state, but no run started from a Jahn–Teller distortion that alternates from ion to ion. So r²SCAN could have missed a gap that needs such a distortion, or an order of the orbitals or charges.", "The ground state leaves out spin–orbit coupling, which is strong on Rh, and can change or remove the moments, and with them the order and any gap."]}, "run_times": {"this_property": ["Our DFT code, r²SCAN single point with Bader charges (18 atoms, 294 k-points, spin-polarised): 57 s on 16 vCPUs (Intel Xeon)."]}}